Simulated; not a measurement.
{"formula": "Sc4Ru3Ag", "space_group": "P4/mmm", "property": "Mössbauer parameters", "of": {"nucleus": "99Ru"}, "method": {"name": "r²SCAN", "program": "dft", "known_error": "In our tests its isomer shifts missed 11 measured ones by 0.06 mm/s on average, of a range of 1.9."}, "notes": ["The parameters are for atoms at rest. Velocities are for the γ ray of 89.4 keV. The coupling is eQVzz, for the excited level's tabulated quadrupole moment Q of +231 mb (Stone, IAEA, INDC(NDS)-0833, 2021). A site's number counts its element's sites in the structure's order.", "The isomer shift is against Ru metal, from the density at the nucleus by a straight line that is fitted to the measured shifts of 11 sites. Four of those are complex ions, which we calculated in salts of our own choice. We haven't compared this nucleus's calculated couplings with measured ones."], "values": {"sites": {"Ru1": {"isomer_shift_mm_per_s": -0.11, "quadrupole_coupling_mm_per_s": -0.02, "Vzz_1e21_V_per_m2": -0.26, "asymmetry": 0, "Vzz_axis": "along c"}, "Ru2": {"isomer_shift_mm_per_s": -0.12, "quadrupole_coupling_mm_per_s": -0.53, "Vzz_1e21_V_per_m2": -6.87, "asymmetry": 0, "Vzz_axis": "along c"}, "Ru3": {"isomer_shift_mm_per_s": -0.03, "quadrupole_coupling_mm_per_s": 0.63, "Vzz_1e21_V_per_m2": 8.14, "asymmetry": 0, "Vzz_axis": "along c"}}, "mean_isomer_shift_mm_per_s": -0.09}, "structure": {"cell": {"a": 4.565, "c": 6.525}, "sites": [["Sc", "4i", 0, 0.5, 0.2374], ["Ru", "1a", 0, 0, 0], ["Ru", "1b", 0, 0, 0.5], ["Ru", "1c", 0.5, 0.5, 0], ["Ag", "1d", 0.5, 0.5, 0.5]], "relaxed_in": "r²SCAN", "starting_structure": "a guess, made by putting other elements into a known structure and scaling its cell"}, "ground_state": {"method": "r²SCAN", "program": "dft", "energy_above_hull_meV_per_atom": 10, "magnetic_order": "none"}, "notes_on_the_results": {"notes": ["By Löwdin's projections, Ru1's d orbitals hold 7.58 electrons, and dxy + dx²−y² − (dxz + dyz)/2 − dz² is −0.03, with z along the axis of Vzz; Ru2's d orbitals hold 7.70 electrons, and dxy + dx²−y² − (dxz + dyz)/2 − dz² is +0.03, with z along the axis of Vzz; Ru3's d orbitals hold 7.64 electrons, and dxy + dx²−y² − (dxz + dyz)/2 − dz² is −0.04, with z along the axis of Vzz. These counts move charge from anions to cations, so they compare only between sites with like neighbours, and to about 0.03 electron. A positive imbalance makes Vzz more positive, but uneven p orbitals, which aren't counted, often outweigh it."]}, "run_times": {"this_property": ["r²SCAN single point with electric field gradients (8 atoms, 2,916 k-points): 21 s on 16 vCPUs (Intel Xeon).", "r²SCAN single point with electric field gradients (8 atoms, 1,372 k-points): 41 s on 4 vCPUs (Intel Xeon).", "r²SCAN single point (8 atoms, 640 k-points): 25 s on 4 vCPUs (Intel Xeon).", "Together these used 10 vCPU-minutes."]}}